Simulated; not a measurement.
{"formula": "LaOBr", "space_group": "P4/nmm", "property": "spin–orbit splittings at the band edges", "method": {"name": "r²SCAN with spin–orbit coupling", "program": "dft", "known_error": "In our tests on 11 semiconductors with no atom heavier than tellurium, r²SCAN's split-off energies were typically 5% under the measured ones (in Carrier and Wei, arXiv:cond-mat/0403409), while its gaps are usually too narrow, and its spin splittings have had only one test against measurement (Sakano et al., arXiv:1205.3005)."}, "notes": ["The bands, and so the gap, were made self-consistent with spin–orbit coupling, with no atom moved.", "The crystal has an inversion, which with time reversal keeps every level twofold, so no band's spins are split.", "The remaining notes are on the crystal's structure and ground state.", "The gap in r²SCAN is typically 20 to 30% too narrow, by our tests."], "structure": {"origin_choice": 2, "cell": {"a": 4.142, "c": 7.647}, "sites": [["La", "2c", 0.25, 0.25, 0.1572], ["O", "2a", 0.75, 0.25, 0], ["Br", "2c", 0.25, 0.25, 0.6427]], "relaxed_in": "r²SCAN", "starting_structure": "a measured one from the Crystallography Open Database"}, "values": {"r²SCAN_gap_without_the_coupling_eV": 4.29, "r²SCAN_gap_with_the_coupling_eV": 4.15, "valence_top_at": "Γ", "conduction_bottom_at": "Γ", "valence_split_off_energy_eV": 0.43, "valence_spin_splitting_meV": 0, "valence_spin_splitting_coefficient_α_eV_Å": 0, "conduction_spin_splitting_meV": 0, "conduction_spin_splitting_coefficient_α_eV_Å": 0}, "measured": ["Measured: band gap 5.35 eV (powder, diffuse reflectance).", "Measured: optical gap 5.35 eV (powder, diffuse reflectance edge)."], "ground_state": {"method": "r²SCAN", "program": "dft", "energy_above_hull_meV_per_atom": 0, "magnetic_order": "none"}, "notes_on_the_results": {"notes": ["Without the coupling, the valence edge at Γ has three levels within 102 meV. With it, the second pair of levels there lies 68 meV lower than the first, and the third 471 meV lower. That fits one threefold level which the crystal field has split, with a split-off energy of 428 meV, though the levels' orbitals weren't examined.", "Without the coupling, the conduction edge isn't a threefold level that lies clear of the other bands, so it gets no split-off energy."]}, "run_times": {"this_property": ["r²SCAN+SOC single point with band energies (6 atoms, 64 k-points, with a search for the band edges over many further k-points): 7 s on 16 vCPUs (AMD EPYC)."]}}